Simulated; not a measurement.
{"formula": "Sn3TeS2", "space_group": "Immm", "property": "electric field gradients and quadrupole couplings", "method": {"name": "r²SCAN+rVV10", "program": "dft", "known_error": "These runs use's own PAW data, which differ from the ground state's."}, "notes": ["The gradients are for atoms at rest. Vzz is the tensor's principal value of largest size. A coupling is the size of eQVzz/h, for the isotope's tabulated quadrupole moment Q (Stone, IAEA, INDC(NDS)-0833, 2021). A site's number counts its element's sites in the structure's order.", "Spin–orbit coupling is left out, which can move the gradients at and beside Sn and Te. In our tests it moved some heavy elements' by next to nothing, and Bi's in Bi₂Se₃ by over half.", "The remaining notes are on the crystal's structure and ground state.", "The ground state's two gaps alone don't show whether spin–orbit coupling has inverted the bands."], "caution": "Some of these results are doubtful; see the notes after them.", "values": {"sites": {"Sn1": {"Vzz_1e21_V_per_m2": -13.0, "asymmetry": 0.01}, "Sn2": {"Vzz_1e21_V_per_m2": 8.66, "asymmetry": 0.02}, "Te": {"Vzz_1e21_V_per_m2": -8.3, "asymmetry": 0.1}, "S": {"Vzz_1e21_V_per_m2": 1.21, "asymmetry": 0.25, "Vzz_axis": "along a", "isotope": "33S", "quadrupole_coupling_size_MHz": 2.04, "highest_NQR_line_MHz": 1.03}}}, "structure": {"cell": {"a": 4.209, "b": 6.024, "c": 12.608}, "sites": [["Sn", "2a", 0, 0, 0], ["Sn", "4i", 0, 0, 0.317], ["Te", "2d", 0.5, 0, 0.5], ["S", "4j", 0.5, 0, 0.1614]], "relaxed_in": "r²SCAN+rVV10", "starting_structure": "a calculated one from the Alexandria database"}, "ground_state": {"method": "r²SCAN+rVV10", "program": "dft", "energy_above_hull_meV_per_atom": 107, "magnetic_order": "none"}, "notes_on_the_results": {"notes": ["By Löwdin's projections in the DFT code, S's p orbital along the axis of Vzz holds 1.51 electrons, and the two across it 1.55 each on average. These counts move charge from anions to cations, so they compare only between sites with like neighbours, and to about 0.03 electron. In our tests an imbalance of under 0.2 electron followed the gradient poorly.", "At Sn1, Sn2 and Te, a coarser mesh of k-points may change the gradient by up to a quarter, or by 0.04 × 10²¹ V/m² where it is small.", "The remaining notes are on the crystal's structure and ground state.", "The ground state's bands, in r²SCAN+rVV10, touch or overlap only slightly, and that functional can close a real gap."]}, "run_times": {"this_property": ["r²SCAN+rVV10 single point with electric field gradients (6 atoms, 2,560 k-points): 37 s on 4 vCPUs (Intel Xeon).", "r²SCAN+rVV10 single point with electric field gradients on a coarser k-mesh as a check (6 atoms, 1,125 k-points): 24 s on 4 vCPUs (Intel Xeon).", "r²SCAN+rVV10 single point (6 atoms, 243 k-points): 13 s on 4 vCPUs (AMD EPYC).", "Together these used 4.9 vCPU-minutes."]}}